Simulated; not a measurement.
{"formula": "Ca2RhCuIn", "space_group": "Imm2", "property": "surface energy and work function", "of": {"face": "(1 1 0)", "termination": "half a plane of In, with Ca at 0.79 Å beneath it as cut"}, "method": {"name": "r²SCAN on a slab", "program": "dft", "known_error": "In our r²SCAN tests, work functions were 0.2 eV too low on average and up to 0.7 (37 faces of 16 crystals), and five elements' mean surface energies within 21% of measurement; compounds' are untested."}, "notes": ["The surface stress is rough: in our test on one face of a metal, it went from 0.8 to 1.9 N/m with the mesh and the thickness.", "The cut leaves half of one plane on each side, and a face that ends in a whole plane can have very different values.", "The cut breaks 14.2 Ca–In (3.31 to 3.45 Å), 10.7 Ca–Ca (3.55 to 3.69 Å), 7.1 Ca–Cu (3.11 Å), 7.1 Ca–Rh (3.09 Å), 3.6 Cu–In (2.69 Å) and 3.6 Rh–In (2.68 Å) bonds per nm², for the two new faces together.", "The slab is bare and stoichiometric. A learned potential (PET-OMat) chose its cut and starting positions, from which r²SCAN relaxed it. A reconstruction may have been missed, and no other thickness was tried."], "structure": {"cell": {"a": 4.376, "b": 8.879, "c": 5.675}, "sites": [["Ca", "4d", 0, 0.3, 0], ["Rh", "2a", 0, 0, 0.2782], ["Cu", "2a", 0, 0, 0.7299], ["In", "2b", 0, 0.5, 0.5069]], "relaxed_in": "r²SCAN", "starting_structure": "a calculated one from the Open Quantum Materials Database", "slab": {"atoms": 40, "thickness_A": 15.7, "surface_cell": {"a": 5.67, "b": 9.9, "gamma": 90.0}}}, "values": {"surface_energy_J_per_m2": 1.02, "work_function_eV": 3.12, "tensile_surface_stress_averaged_over_directions_N_per_m": 1.2, "outer_atoms_move_out_from_slab_middle_A": {"In": -0.12}}, "ground_state": {"method": "r²SCAN", "program": "dft", "energy_above_hull_meV_per_atom": 16, "magnetic_order": "none"}, "notes_on_the_results": {"notes": ["Another cut of this face gives 1.05 J/m², as the mean of its two sides."]}, "run_times": {"this_property": ["The learned potential PET-OMat, first guess at the structure, which DFT may not use (5 atoms): 7 s on 4 vCPUs (Intel Xeon).", "The learned potential PET-OMat, screening and relaxations of candidate slabs, 3 runs (at most 112 atoms): from 27 s (1 face) to 1.9 min (13 faces) on 16 vCPUs (Intel Xeon), summing to 3.0 min.", "r²SCAN relaxation in a fixed cell, 5 runs (cell with vacuum): from 53 s (40 atoms, 28 k-points, 4 steps) to 1.9 min (15 atoms, 81 k-points, 5 steps) on 16 vCPUs, summing to 5.6 min.", "r²SCAN single point, 7 runs: from 26 s (20 atoms, 130 k-points, cell with vacuum) to 95 s (40 atoms, 60 k-points, cell with vacuum) on 16 vCPUs, summing to 6.7 min.", "r²SCAN single point, 2 runs (5 atoms): 62 s (1,700 k-points) and 2.8 min (1,950 k-points) on 4 vCPUs (Intel Xeon).", "Together these used 4.3 vCPU-hours.", "These runs were for 5 cuts of its faces together."]}}